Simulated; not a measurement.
{"formula": "CsIr2Sb2", "space_group": "I4/mmm", "property": "optical response and colour of a metal", "method": {"name": "r²SCAN+rVV10", "program": "dft", "known_error": "In our tests on 21 metals, its reflectance near 633 nm missed the measured one by 4 percentage points in the median, but by 19 to 28 in copper, TiN and AuAl₂, and in an earlier test by 38 in VN."}, "notes": ["The spectrum is that of independent particles, without local fields or spin–orbit coupling. The free electrons' damping isn't calculated, but taken as 0.1 eV. The transitions between bands are smeared by 0.1 eV, and their lifetimes, which would smooth peaks and dips, are left out.", "A reflectance is a flat surface's at normal incidence, and the colour is that of its mirror reflection in daylight. They and ε are means over polarisations. The film is free-standing and has that mean ε, and the sunlight is AM1.5G. The sphere is far smaller than the wavelength, and a value for a range is a mean over photon energy.", "The lowest plasmon is taken as the first energy at which ε₁ rises through zero with an ε₂ under 2, or under 5 if that zero is sharp. The strongest peak of energy loss can lie far higher."], "values": {"unscreened_plasma_energy_of_free_electrons_eV": 3.12, "least_unscreened_plasma_energy_over_polarisations_eV": 1.76, "polarisation_of_plasmon_and_onset": "across c", "lowest_plasmon_eV": 0.83, "interband_onset_eV": null, "width_of_clear_window_above_plasmon_eV": 0.0, "reflectance_percent": {"450 nm": 37, "550 nm": 42, "633 nm": 41, "650 nm": 41}, "permittivity_at_633_nm": {"ε1": 9.5, "ε2": 13}, "interband_ε2": {"0.5 eV": 1.7, "0.75 eV": 1.8, "1 eV": 4.4, "1.25 eV": 6.4, "1.5 eV": 7.7, "2 eV": 13, "3 eV": 6.3, "5 eV": 5.5}, "colour_CIELAB": {"L*": 71, "a*": -5, "b*": 5, "C*": 7}, "sunlight_absorbed_by_an_opaque_piece_percent": 61, "daylight_through_a_10_nm_film_percent": 30, "width_of_hyperbolic_range_eV": 0.08, "absorption_of_a_small_sphere_in_water_um2_per_um3": {"400 to 700 nm": 16, "700 to 1350 nm": 4.3}, "mean_interband_ε2_from_800_to_2500_nm": 4.4}, "structure": {"cell": {"a": 4.166, "c": 15.716}, "sites": [["Cs", "2a", 0, 0, 0], ["Ir", "4d", 0, 0.5, 0.25], ["Sb", "4e", 0, 0, 0.3481]], "relaxed_in": "r²SCAN+rVV10", "starting_structure": "a calculated one, made by putting other elements into a structure from the Materials Project or the Crystallography Open Database and relaxing it with the learned potential PET-OMat"}, "ground_state": {"method": "r²SCAN+rVV10", "program": "dft", "energy_above_hull_meV_per_atom": 11, "magnetic_order": "none"}, "notes_on_the_results": {"notes": ["The free electrons' plasma energy is 3.12 eV (3.6 across c and 1.8 along c). The plasmon is given for light polarised across c, where the crystal conducts best. With the transitions between bands, the lowest plasmon lies at 0.83 eV, where that polarisation's ε₁ rises through zero and ε₂, with the free electrons' part, is 4.7. With such a loss a zero counts only if its width is under a fifth of its energy, and this one's width is 0.16 eV, which depends on the assumed damping. By axis, the lowest plasmons are: 0.83 eV across c and none under 8 eV (a zero at 0.60 eV is too damped) along c.", "Up to 8 eV, the mean ε₂ of the transitions between bands has local peaks of 16 at 2.4 eV, 11 at 4.0 eV and 7.4 at 5.3 eV. For light polarised across c, the ε₂ of the transitions between bands is already over 1 at 0.3 eV, the lowest energy that is looked at, so no onset is given. It is over 1 at the plasmon, so no clear window, in which it would stay under 1, opens there.", "At 633 nm, by axis, ε is 9.4 + 17i across c and 9.9 + 6.4i along c. Depending on the polarisation, it reflects 46% across c and 32% along c, a contrast of 14 points.", "Between 0.5 and 5 eV, a small sphere of it in water absorbs with its most prominent peak at 0.78 eV, where its cross-section for each volume is 12 μm² per μm³ and ε is −3.3 + 4.9i for the polarisation that absorbs most. By 5 eV that cross-section has risen further, to 70. The sphere's plasmon needs ε₁ near −3.5 and a small ε₂.", "From 0.67 eV to 0.75 eV the crystal is hyperbolic: ε₁ is negative for one polarisation and positive for another, and in both larger in size than ε₂. The loss matters least at 0.71 eV, where ε is −8.4 + 5.5i across c and 3.4 + 2.2i along c. Its lower end is set by the positive ε₁, and just beyond it ε is 2.1 + 2.3i along c. Its upper end is set by the negative ε₁, and just beyond it ε is −4.7 + 5.0i across c."]}, "run_times": {"this_property": ["r²SCAN+rVV10 single point with independent-particle optics (5 atoms, 512 k-points, 86 bands, k·p interpolation between the k-points): 28 s on 4 vCPUs (AMD EPYC)."]}}